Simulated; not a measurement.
{"formula": "Dy2O3", "space_group": "C2/m", "property": "dielectric response", "method": {"name": "r²SCAN perturbation theory, at 0 K", "program": "our DFT code", "known_error": "In our tests against measurements, in r²SCAN, electronic permittivities of main-group and closed-shell compounds were typically 4% too high (65 crystals), and static ones from 20 to 40 were 16% off (20, mostly measured at room temperature); in oxides with 4f in the core, three electronic ones were within 7% and four static ones under 30 were 1 to 22% off."}, "notes": ["The indices and the reflectance, at normal incidence, hold well below the gap and above the vibrations, and the polarisability is by Clausius and Mossotti's relation. A single permittivity is a mean over directions, and the single index and the reflectance follow from the mean electronic permittivity. The principal indices are listed lowest first, and the birefringence is their spread.", "Tensors have x along a and y in the plane of a and b, and a Born tensor is that of the atom at its site's listed position, with a row for each direction of the field. An element's sites are numbered in the structure's order.", "The listed frequencies are harmonic, at Γ and transverse, with each degenerate set given once. Stability away from Γ wasn't calculated.", "The remaining notes are on the crystal's structure and ground state.", "Dy is calculated as trivalent, with its 4f electrons held in the core, so their moment and levels are left out. Its PAW file is pslibrary's, regenerated with an added f projector that was set by agreement with VASP.", "The gap in r²SCAN is usually too narrow, but the 4f levels that are left out, above all Pr's and Tb's, can really lie inside a wide gap, and make the real one narrower still."], "caution": "The crystal's structure or ground state is in some doubt; see the notes after the results.", "structure": {"cell": {"a": 13.91, "b": 3.486, "c": 8.596, "beta": 100.07}, "sites": [["Dy", "4i", 0.135, 0, 0.487], ["Dy", "4i", 0.1907, 0, 0.1373], ["Dy", "4i", 0.4669, 0, 0.1869], ["O", "2a", 0, 0, 0], ["O", "4i", 0.0287, 0, 0.6564], ["O", "4i", 0.2941, 0, 0.3764], ["O", "4i", 0.3251, 0, 0.0299], ["O", "4i", 0.3721, 0, 0.7175]], "relaxed_in": "r²SCAN", "starting_structure": "a calculated one from the Open Quantum Materials Database"}, "values": {"static_permittivity": 21.3, "electronic_permittivity": 4.09, "ionic_permittivity": 17.2, "refractive_index": 2.02, "principal_refractive_indices": [1.995, 2.035, 2.036], "birefringence": 0.041, "reflectance_below_the_gap": 0.114, "electronic_polarisability_Å3_per_formula_unit": 8.28, "static_permittivity_tensor": [[24.3, 0, -4.7], [0, 17.9, 0], [-4.7, 0, 21.6]], "electronic_permittivity_tensor": [[3.98, 0, 0.02], [0, 4.15, 0], [0.02, 0, 4.14]], "born_charges_e": [{"site": "Dy1", "mean": 3.73, "tensor": [[3.67, 0, 0.04], [0, 3.78, 0], [-0.01, 0, 3.76]]}, {"site": "Dy2", "mean": 3.73, "tensor": [[3.55, 0, -0.24], [0, 3.65, 0], [-0.2, 0, 4.0]]}, {"site": "Dy3", "mean": 3.82, "tensor": [[3.68, 0, 0.35], [0, 4.02, 0], [0.34, 0, 3.75]]}, {"site": "O1", "mean": -2.51, "tensor": [[-2.22, 0, 0.03], [0, -2.77, 0], [0.1, 0, -2.54]]}, {"site": "O2", "mean": -2.51, "tensor": [[-2.38, 0, 0.35], [0, -2.59, 0], [0.31, 0, -2.56]]}, {"site": "O3", "mean": -2.48, "tensor": [[-2.31, 0, -0.41], [0, -2.48, 0], [-0.45, 0, -2.67]]}, {"site": "O4", "mean": -2.52, "tensor": [[-2.75, 0, -0.06], [0, -2.3, 0], [-0.03, 0, -2.5]]}, {"site": "O5", "mean": -2.52, "tensor": [[-2.34, 0, -0.05], [0, -2.7, 0], [-0.01, 0, -2.52]]}], "infrared_active_frequencies_cm-1": [73, 74, 100, 106, 135, 177, 216, 253, 257, 288, 299, 309, 370, 379, 415, 426, 453, 477, 538, 571, 600], "permittivity_that_each_adds": [0.48, 3.38, 0.09, 0.39, 1.22, 1.21, 1.66, 0.93, 3.05, 2.57, 0.01, 0.45, 0.1, 0.87, 0.21, 0.12, 0.19, 0.12, 0.09, 0.03, 0.01], "other_optical_frequencies_cm-1": [69, 88, 100, 112, 119, 126, 162, 178, 223, 272, 279, 313, 397, 407, 437, 439, 451, 470, 509, 604, 622], "highest_polar_longitudinal_frequency_cm-1": 632}, "measured": ["Measured on Dy2O3 (Ia-3): electronic permittivity 3.42 (optical region, evaporated thin film).", "Measured on Dy2O3 (phase not stated): electronic permittivity 3.42 (optical-region permittivity, evaporated thin film, amorphous or polycrystalline).", "Measured on Dy2O3 (Ia-3): highest zone-centre phonon 589 cm⁻¹ (powder, Raman).", "Measured: refractive index 2.035 (B-type, at 589 nm, only one index listed).", "Measured: refractive index 2.035 (B, at 589 nm).", "Measured on Dy2O3 (bixbyite, Ia-3): static permittivity 11 (approximate value).", "Measured on Dy2O3 (Ia-3): static permittivity 12.1 (293 K, at 0.5 to 1.5 MHz).", "Measured on Dy2O3 (cubic, Mn2O3 type, Ia-3): static permittivity 11.1."], "ground_state": {"method": "r²SCAN", "program": "our DFT code", "energy_above_hull_meV_per_atom": 27, "magnetic_order_without_4f_moments": "none"}, "notes_on_the_results": {"notes": ["Of the 17.2 that the ions add to the mean permittivity, 3.38 comes from the vibration at 74 cm⁻¹ (kinetic energy 77% Dy and 23% O), 3.05 from that at 257 cm⁻¹ (91% O) and 2.57 from that at 288 cm⁻¹ (89% O and 11% Dy). The lowest vibration that adds 0.1 or more is at 73 cm⁻¹ (92% Dy), and adds 0.48. The polar vibrations' mean frequency, weighted by what each adds and taken over inverse squares, is 132 cm⁻¹.", "The lowest optical vibration's kinetic energy is 94% Dy, and the highest one's 99% O.", "The structure's symmetry forbids piezoelectricity.", "The remaining notes are on the crystal's structure and ground state.", "The crystal lies 27 meV per atom above another structure of this formula, one from the Materials Project in space group Ia-3."]}, "run_times": {"this_property": ["Our DFT code, r²SCAN DFPT Γ-point phonons, permittivity and Born charges with their ground state (15 atoms, 60 k-points, 80-point k-mesh for the field's response in a reduced basis): 12 min on 16 vCPUs (Intel Xeon)."]}}